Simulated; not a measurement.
{"formula": "Rb4KPd3F12", "space_group": "Im-3m", "property": "Bader charges", "method": {"name": "r²SCAN, with Bader's analysis of the density", "program": "our DFT code", "known_error": "In our tests on over 100 crystals, our DFT code's and VASP's mean charges of an element differed by 0.01 e in the median, and by about 0.3 e at most, in perchlorates, where our DFT code's match a calculation with all the electrons."}, "notes": ["A Bader charge is not an oxidation state: in a salt it's usually smaller, and in an alloy it also counts how the atoms share the space.", "Our own script averages the atoms' charges, and gives any maximum of the density on a bond between two like atoms of a non-metal or metalloid to those atoms.", "Electrons between the atoms, as in an electride, count as an atom's unless the density has a maximum there.", "The remaining notes are on the crystal's structure and ground state.", "Without a U, r²SCAN can turn an insulating oxide or halide with moments into a metal.", "r²SCAN can give a metal moments that are too large, or that the real one lacks, and can choose the wrong order."], "structure": {"cell": {"a": 8.754}, "sites": [["Rb", "8c", 0.25, 0.25, 0.25], ["K", "2a", 0, 0, 0], ["Pd", "6b", 0, 0.5, 0.5], ["F", "12d", 0.25, 0, 0.5], ["F", "12e", 0.2732, 0, 0]], "relaxed_in": "r²SCAN", "starting_structure": "a calculated one from the Alexandria database"}, "values": {"mean_charges_e": {"Rb": 0.92, "K": 0.88, "Pd": 1.35, "F": -0.72}, "mean_basin_volumes_Å3": {"Rb": 25.4, "K": 15.8, "Pd": 13.6, "F": 14.8}}, "ground_state": {"method": "r²SCAN", "program": "our DFT code", "energy_above_hull_meV_per_atom": 35, "magnetic_order": "antiferromagnetic"}, "notes_on_the_results": {"notes": ["The remaining notes are on the crystal's structure and ground state.", "The ground state's Fermi level lies about 0.5 eV above a gap of about 0.4 eV, with 4 electrons between them for every 40 atoms, and about 0.3 eV below a gap of about 0.6 eV, with 2 holes between them for every 40 atoms."]}, "run_times": {"this_property": ["Our DFT code, r²SCAN single point with Bader charges (40 atoms, 128 k-points, spin-polarised): 39 s on 16 vCPUs (Intel Xeon)."]}}